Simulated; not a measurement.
{"formula": "Sn(SO3)2", "space_group": "P2_1/c", "property": "point defect", "of": {"defect": "interstitial O"}, "method": {"name": "HSE06 supercell at one k-point, with the atoms held where r²SCAN left them after a search in PBEsol, and corrected for its size", "program": "VASP 6.6.1, with our DFT code for the band gap and the permittivities, and pydefect 0.10.1 for the correction"}, "notes": ["Charges from 0 to −2 were calculated, in a supercell of 72 atoms whose images lie 10.0 Å apart. There, at one mean-value k-point, away from Γ, VASP relaxed nine defect structures with PBEsol, and then, with r²SCAN, the best at each charge that the defect held. A relaxation stops, often at its first step in the second functional, once it is predicted to gain under 4 meV more in the first or 8 meV in the second, and that gain is counted. One that runs out of steps may have up to 50 meV left. The size correction (after Kumagai and Oba) uses a static permittivity of 5.1 to 9.1 by axis.", "VASP then ran HSE06 on four of the defect's structures and on the perfect cell, with the atoms held. Those are the states that were stable in r²SCAN or might become so, and the hybrid hasn't tested any other charge. The valence-band top is the perfect cell's highest level, moved by r²SCAN's step from its k-point to the true top, and the gap of 4.4 eV is HSE06's by our DFT code. These values leave out spin–orbit coupling, which hardly changes the ground state's gap.", "Only its likeliest places were calculated, so a lower one may have been missed. Only the nearest neighbours are listed, so longer bonds may be left out.", "The remaining notes are on the crystal's structure and ground state.", "The gap in r²SCAN is typically 20 to 30% too narrow, by our tests."], "caution": "Some of these results are doubtful; see the notes after them.", "structure": {"cell": {"a": 4.734, "b": 8.421, "c": 7.083, "beta": 114}, "sites": [["Sn", "2a", 0, 0, 0], ["S", "4e", 0.3432, 0.1589, 0.7092], ["O", "4e", 0.0859, 0.0769, 0.7522], ["O", "4e", 0.2746, 0.1619, 0.2107], ["O", "4e", 0.3693, 0.6511, 0.581]], "relaxed_in": "r²SCAN", "starting_structure": "a guess, made by putting other elements into another crystal's structure, and relaxing or resizing it with learned potentials"}, "values": {"host_band_gap_eV": 4.38, "stable_charges": null, "transition_levels": [{"charges": "0/-2", "above_valence_band_eV": null, "below_conduction_band_eV": null}]}, "ground_state": {"method": "r²SCAN", "program": "our DFT code", "energy_above_hull_meV_per_atom": 53, "magnetic_order": "none"}, "notes_on_the_results": {"notes": ["The study in r²SCAN has these doubts. At a charge of −2, but for the move of the conduction-band bottom to HSE06's, electrons are bound hardly more deeply than in the perfect crystal, if at all, and may lie on the host. So that charge isn't counted. Whether a charge more negative than 0 is stable isn't known, since that turns on an energy that this method can't give. The hybrid ran only on its structures, so a level beside a charge of −2 isn't settled here either.", "As the Fermi level rises through the gap, the defect's charge seems to go from 0 to −2. (0/−2) isn't settled, and came out 3.71 eV above the valence-band top and 0.66 eV below the conduction-band bottom. It takes more than one electron at once (negative U), and there the charge −1 lies 0.38 eV higher. No positive state was found to be stable in the gap.", "Counting from the valence-band top, the study from r²SCAN's energies, in the same gap, has (0/−2) at 3.69 eV. Not all of that study's levels are settled.", "At a charge of −2, it has 1 S at 1.41 Å, and one O atom has moved 1.3 Å towards it. At a charge of 0, it has 1 S at 1.41 Å.", "At a charge of 0, HSE06 leaves a force of 0.8 eV/Å, net of any in the perfect cell, on an atom, so that state might gain up to some tenths of an eV by relaxing.", "No run was made at a positive charge, since the search stops where PBEsol shows no level of the defect's own for more holes, so such a state isn't ruled out.", "HSE06 often makes so wide a gap too narrow, by a few tenths of an eV or, in the widest, by over 2 eV, so levels may lie further from one edge or both than is given, and one just inside the true gap may be missed."], "on_the_method": {"known_error": "This sort of defect wasn't checked systematically, but donors' levels deeper than 0.1 eV were 0.3 eV from measured ones on average, and anion vacancies' 0.5 eV."}}, "run_times": {"this_property": ["Our DFT code, r²SCAN single point (18 atoms, 40 k-points): 17 s on 4 vCPUs (Intel Xeon).", "Our DFT code, HSE06 single point with band energies (18 atoms, 24 k-points, bands at 2 k-points): 40 s on 16 vCPUs (AMD EPYC).", "Our DFT code, r²SCAN single point with band energies (18 atoms, 72 k-points, bands at 4 k-points): 32 s on 4 vCPUs (Intel Xeon).", "Our DFT code, r²SCAN DFPT Γ-point phonons, permittivity and Born charges with their ground state (18 atoms, 40 k-points, further k-points of its own for the field's response): 29 s on 16 vCPUs (AMD EPYC).", "pydefect, finite-size charge corrections, 14 runs: 2 to 3 s each on 4 vCPUs, summing to 38 s.", "Its runs, timed or not, include those on the perfect crystal, and the semilocal search for the defect's structures."]}}